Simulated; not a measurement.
{"formula": "BaLa2Ag3", "space_group": "P4/mmm", "property": "relaxed structure and formation energy", "method": {"name": "r²SCAN", "program": "dft", "known_error": "On alloys and other crystals with few anions or none in our tests, it missed measured formation enthalpies by 0.05 eV per atom and volumes by 1.5% on average. Its competing phases and elements may have used any of our builds. Put on one zero, their energies agreed within 0.13 meV per atom in nine of ten, but about one magnetic run in fifty ended in another state."}, "notes": ["A learned potential took the relaxation's first steps, and DFT finished it. No distortion of lower symmetry was looked for, except any that an order of spins or orbitals brings, so the crystal may be unstable against one.", "The hull is built from a list of measured and predicted phases of these elements, in the same method. Most of those were relaxed by a learned potential and then loosely by DFT, which in a few left the potential's cell as it was.", "In our tests the cohesive energies of 22 transition metals missed by 0.4 eV per atom on average, and a compound carries its elements' errors in proportion.", "The states at the Fermi level are averaged over about 0.1 eV.", "A label such as Ag1 counts that element's sites, in the structure's order.", "The formation energy is relative to bcc Ba, double hcp La and fcc Ag.", "Our list of phases has no other structure of this formula, so none was compared."], "values": {"formation_energy_eV_per_atom": -0.245, "energy_above_hull_meV_per_atom": 23, "cohesive_energy_eV_per_atom": 3.33, "band_gap_eV": 0.0, "states_at_fermi_level_per_eV_per_atom": 0.89, "unenhanced_sommerfeld_coefficient_mJ_per_K2_per_mol_of_atoms": 2.1, "density_g_per_cm3": 6.88, "volume_Å3_per_atom": 29.7, "magnetic_order": "none", "dimensions_of_bonding": 3, "is_polar": false, "nearest_neighbours_Å": {"La–Ag": 3.21, "Ba–Ag": 3.61}, "neighbours": {"Ba": "8 Ag at 3.61 Å, 4 Ba at 3.91 Å and 2 La at 3.96 Å", "La": "8 Ag (4 at 3.21 and 4 at 3.34 Å), 5 La (1 at 3.75 and 4 at 3.91 Å) and 1 Ba at 3.96 Å", "Ag1": "8 La at 3.34 Å and 2 Ag at 3.52 Å", "Ag2": "4 La at 3.21 Å, 1 Ag at 3.52 Å and 4 Ba at 3.61 Å"}, "lowest_mixture_of_other_formulas": [{"formula": "LaAg", "space_group": "Pnma", "share_of_atoms": 0.667, "formation_energy_eV_per_atom": -0.268, "structure_is_by_analogy": true}, {"formula": "BaAg", "space_group": "Pnma", "share_of_atoms": 0.333, "formation_energy_eV_per_atom": -0.267, "structure_is_from": "the Materials Project"}], "energy_above_that_mixture_meV_per_atom": 23}, "structure": {"cell": {"a": 3.909, "c": 11.664}, "sites": [["Ba", "1a", 0, 0, 0], ["La", "2g", 0, 0, 0.3391], ["Ag", "1d", 0.5, 0.5, 0.5], ["Ag", "2h", 0.5, 0.5, 0.1985]], "relaxed_in": "r²SCAN", "before_relaxation": {"source": "a calculated one from the Alexandria database", "space_group": "P4/mmm", "cell": {"a": 3.911, "c": 11.802}, "sites": [["Ba", "1a", 0, 0, 0], ["La", "2g", 0, 0, 0.3395], ["Ag", "1d", 0.5, 0.5, 0.5], ["Ag", "2h", 0.5, 0.5, 0.1967]]}}, "notes_on_the_results": {"notes": ["The relaxed crystal is itself among the listed phases, one from Alexandria.", "No lower state came from starting with parallel or opposed spins."]}, "run_times": {"relaxation_and_ground_state": ["The learned potential PET-MAD, first guess at the structure, which DFT may not use (6 atoms): 12 s on 4 vCPUs (AMD EPYC).", "r²SCAN single point, 13 runs: from 9 s (6 atoms, 243 k-points, light settings) to 32 s (12 atoms, 100 k-points, spin-polarised, light settings) on 4 vCPUs (AMD EPYC), summing to 3.7 min.", "r²SCAN single point (12 atoms, 128 k-points, spin-polarised, light settings): 16 s on 16 vCPUs (AMD EPYC).", "r²SCAN relaxation (6 atoms, 200 k-points, 5 steps): 23 s on 4 vCPUs (AMD EPYC).", "r²SCAN single point with band energies (6 atoms, 256 k-points, bands at 126 k-points): 15 s on 4 vCPUs (AMD EPYC).", "Together these used 22 vCPU-minutes."]}}